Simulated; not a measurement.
{"formula": "RbAgNbBr6", "space_group": "P-31c", "property": "electric field gradients and quadrupole couplings", "method": {"name": "r²SCAN+rVV10", "program": "dft", "known_error": "In our tests on 74 crystals, none a known magnet or with a U, 83 quadrupole couplings lay typically 10% from the measured ones, but small ones can be far off, and in four salts with nearly degenerate d orbitals Fe's Mössbauer splittings were mostly 1.6 to 3 times too large."}, "notes": ["The gradients are for atoms at rest. Vzz is the tensor's principal value of largest size. A coupling is the size of eQVzz/h, for the isotope's tabulated quadrupole moment Q (Stone, IAEA, INDC(NDS)-0833, 2021).", "The gradients are those of the magnetic state, whose order, uneven filling of the orbitals or slight distortion can give a site a gradient or an asymmetry that the structure's symmetry forbids. Where it makes a site's atoms differ, the largest is given. An NQR line leaves out the hyperfine field of that order, which would split it.", "The remaining notes are on the crystal's structure and ground state.", "Without a U, the gap in r²SCAN+rVV10 of a compound with moments on an open d shell can be several times too narrow.", "r²SCAN+rVV10 can choose the wrong magnetic order, or give one to a crystal that really has none."], "caution": "The crystal's structure or ground state is in some doubt; see the notes after the results.", "structure": {"cell": {"a": 7.238, "c": 13.557}, "sites": [["Rb", "2b", 0, 0, 0], ["Ag", "2c", "1/3", "2/3", 0.25], ["Nb", "2d", "2/3", "1/3", 0.25], ["Br", "12i", 0.027, 0.3979, 0.6382]], "relaxed_in": "r²SCAN+rVV10", "starting_structure": "a calculated one from the Alexandria database"}, "values": {"sites": {"Rb": {"Vzz_1e21_V_per_m2": 0.134, "asymmetry": 0.0, "isotope": "87Rb", "quadrupole_coupling_size_MHz": 0.432, "highest_NQR_line_MHz": 0.216}, "Ag": {"Vzz_1e21_V_per_m2": 0.42, "asymmetry": 0.0}, "Nb": {"Vzz_1e21_V_per_m2": -15.3, "asymmetry": 0.0, "isotope": "93Nb", "quadrupole_coupling_size_MHz": 119, "highest_NQR_line_MHz": 19.8}, "Br": {"Vzz_1e21_V_per_m2": 17.5, "asymmetry": 0.39, "Vzz_axis": "towards a neighbouring Nb", "isotope": "79Br", "quadrupole_coupling_size_MHz": 130, "highest_NQR_line_MHz": 66.8}}}, "ground_state": {"method": "r²SCAN+rVV10", "program": "dft", "energy_above_hull_meV_per_atom": 80, "magnetic_order": "ferromagnetic", "kind_of_order_is_decided_in_this_method": false}, "notes_on_the_results": {"notes": ["By Löwdin's projections, Br's p orbital along the axis of Vzz holds 1.70 electrons, and the two across it 1.86 each on average. These counts move charge from anions to cations, so they compare only between sites with like neighbours, and to about 0.03 electron. In our tests an imbalance of under 0.2 electron followed the gradient poorly.", "The remaining notes are on the crystal's structure and ground state.", "The magnetic order is undecided, since the lowest states are too close to rank with confidence."]}, "run_times": {"this_property": ["r²SCAN+rVV10 single point with electric field gradients (18 atoms, 100 k-points, spin-polarised): 45 s on 16 vCPUs (Intel Xeon).", "r²SCAN+rVV10 single point (18 atoms, 100 k-points, spin-polarised): 50 s on 16 vCPUs (Intel Xeon).", "Together these used 25 vCPU-minutes."]}}